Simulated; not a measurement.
{"material": "amorphous SiO₂/largely crystalline HfO₂ with an oxide layer of 75% Nd and 25% Sr", "family": "dipole layers between amorphous silica and largely crystalline hafnia", "design": {"dopant": "Nd", "codopant": "Sr", "share": 25}, "added_cations_1e14_per_cm2": {"Nd": 5.44, "Sr": 1.81}, "method": "Learned potentials made this structure. NEP89 quenched the two films, and PET-MAD relaxed them, and then, with every mass set to 25 u, melted the middle of the stack at 5000 K, held it at 3200 K for 4.5 ps, cooled it to 1400 K in 9 ps and then to 100 K, and relaxed it. r²SCAN in our DFT code at 500 eV (PAW, Γ point, dipole correction) then relaxed it for up to 12 steps, towards 0.12 eV/Å. Atoms tagged 0 stayed where the potentials put them, and those tagged 2 moved as one body. The undoped stacks' and crystalline oxides' values were calculated beforehand in our DFT code, with the same PAW files. A threshold shift is the vacuum step of a blank, which is the same stack with a layer of HfO₂, less this stack's. The learned potential is poor for open 4f shells, so it melted La in place of Nd, and only the DFT relaxation tells the two apart. There Nd is trivalent, with its 4f electrons held in the core, so their levels are left out of the gap.", "check_against_measurements": "This method missed its check: for six elements, differences between mean shifts were 0.32 V off, where 0.25 was allowed and predicting no change gives 0.44. That supports a large change's direction, and not its size. The other quantities are unchecked. No measured shift was compared for Nd. Measured with Sr alone, in other stacks: the most negative of five caps of unknown dose (Kirsch et al., Applied Physics Letters, 2008), whose shifts were 0.25 to 0.6 V in size (Sivasubramani et al., VLSI Symposium 2007).", "limits": "There is no silicon channel, gate metal or fixed charge, and the layer was put at the interface by hand. The potentials have no explicit long-range electrostatics. PET-MAD's energies favour large dipoles more than r²SCAN's do, so it probably exaggerates differences between layers. The slab's free faces can set its gap. The melt's height is fixed by an assumed volume for each oxide, which the added thickness mostly repeats.", "note": "This is one small glass. Its step scatters from glass to glass by 0.6 to 1.2 V, depending on the layer, so only the mean of many is a prediction. A state's shares are as our DFT code divides it among the atoms, and another division would give other shares.", "caution": "Some of these results are doubtful; see the notes after them.", "zero_of_the_shifts": "The blank only adds HfO₂ to HfO₂, which should shift nothing, yet its vacuum step lies 0.26 ± 0.05 V from that of the stack with no layer, for an unknown cause. So the zero of these shifts is unsure by about that much, and those from the blank were mostly more negative than the measured ones.", "threshold_shift_of_all_cells_V": {"mean": -0.916, "standard_error": 0.079, "cells": 127, "mean_from_the_stack_with_no_layer": -0.652}, "r2SCAN": {"vacuum_step_hafnia_less_silica_eV": -1.726, "slab_gap_eV": 3.509, "highest_filled_state_shares": {"O": 0.94, "Si": 0.04, "Hf": 0.0, "Sr": 0.01, "Nd": 0.01}, "lowest_empty_state_shares": {"O": 0.41, "Si": 0.0, "Hf": 0.59, "Sr": 0.0, "Nd": 0.0}, "threshold_shift_V": 0.671, "largest_force_left_eV_per_angstrom": 0.083, "dopants": {"Nd": {"effective_coordination_number": 5.22, "oxygen_bond_angstrom": 2.363, "share_of_its_oxygens_on_Si": 0.52, "share_of_its_oxygens_on_Hf": 0.59}, "Sr": {"effective_coordination_number": 5.43, "oxygen_bond_angstrom": 2.549, "share_of_its_oxygens_on_Si": 0.92, "share_of_its_oxygens_on_Hf": 0.31}}, "Si_O_Si_bridges": 40, "oxygens_on_one_Si": 16, "O_O_bonds": 0}, "structure_from_the_learned_potentials": {"cell_angstrom": [10.5, 10.5, 29.0], "elements": "O Si O O O Si Si Si Si O O Si O O Si O O Si O O O Si O O O O O Si Si Si O O O O O Si O Si O Si O O O Si Si O O O Si Si O O Si O Si O O O O O O Si O O Si O O O O O O Si Hf O O Hf O Hf O Hf O O Hf O Hf O O O O O Hf Hf Hf O O Hf O O O Hf O Hf O Hf O O O O Hf Hf Hf Hf O Hf O O O Hf O O O O O Hf O Hf O O O O Hf O O O O Hf O O O O O Hf O O O Sr O O Nd Nd O O O Nd O O Sr Nd Nd O O O Nd", "tags": "0001011010000111101011011110001101000101110000011001111010000110010101112222112111222211111122212211222211112211122221122121221111122111212222111111111111111111111", "positions_angstrom": [[9.705, 2.914, 5.082], [5.353, 4.503, 6.493], [2.316, 9.972, 5.607], [6.062, 3.804, 10.482], [0.91, 6.389, 7.423], [0.588, 1.187, 14.163], [4.898, 9.488, 11.302], [0.956, 6.766, 5.823], [5.271, 4.286, 15.043], [6.154, 0.969, 7.688], [7.594, 1.298, 5.52], [10.492, 2.656, 8.232], [0.578, 3.699, 7.137], [3.969, 8.127, 10.918], [8.584, 0.097, 15.561], [5.388, 2.09, 12.199], [2.212, 9.957, 9.972], [9.18, 1.547, 5.859], [5.379, 10.04, 9.835], [6.654, 5.392, 6.114], [3.65, 3.898, 11.431], [2.345, 8.499, 10.732], [1.204, 1.643, 8.61], [4.041, 10.286, 12.335], [1.075, 2.701, 14.315], [9.515, 1.185, 14.709], [0.122, 4.855, 11.74], [7.882, 5.614, 7.119], [3.874, 9.891, 6.143], [2.011, 6.292, 8.608], [6.006, 2.853, 15.324], [8.126, 8.292, 10.19], [5.508, 2.968, 5.976], [6.186, 5.043, 13.874], [10.183, 0.298, 5.509], [0.75, 9.684, 6.072], [4.953, 0.424, 5.441], [8.116, 6.913, 9.394], [9.308, 1.839, 7.457], [4.742, 2.818, 10.912], [10.225, 0.008, 10.105], [8.7, 1.507, 11.712], [0.666, 5.363, 5.0], [6.073, 1.426, 6.123], [3.725, 6.947, 6.306], [9.153, 5.271, 6.274], [5.13, 4.514, 8.114], [1.533, 4.989, 9.451], [0.013, 4.863, 10.161], [10.303, 4.247, 5.816], [4.221, 5.457, 5.848], [9.972, 3.451, 9.531], [1.001, 0.07, 9.075], [7.892, 7.009, 12.532], [6.334, 4.689, 9.192], [3.804, 10.355, 7.708], [1.591, 8.298, 12.108], [2.442, 7.147, 5.37], [4.506, 8.368, 6.069], [0.769, 9.697, 7.706], [0.193, 8.203, 5.606], [7.833, 8.447, 11.786], [6.272, 8.858, 11.975], [7.91, 7.113, 7.77], [4.909, 0.551, 8.657], [1.73, 7.443, 9.695], [7.689, 4.542, 8.34], [4.449, 1.892, 9.562], [3.37, 6.848, 7.902], [6.646, 6.184, 9.854], [9.44, 6.045, 9.708], [9.725, 0.308, 11.619], [0.897, 6.526, 23.561], [0.888, 2.524, 21.993], [0.896, 5.049, 22.177], [4.395, 1.272, 23.574], [9.553, 1.3, 19.673], [9.021, 7.306, 16.793], [2.646, 5.375, 23.993], [1.209, 1.992, 19.692], [0.958, 0.526, 18.076], [4.642, 6.227, 18.934], [6.144, 3.935, 22.467], [6.146, 0.124, 24.0], [0.893, 1.269, 23.573], [7.892, 10.302, 22.179], [7.435, 6.721, 15.851], [3.015, 1.089, 19.382], [1.764, 6.278, 19.037], [8.163, 8.754, 18.131], [8.142, 5.917, 14.215], [4.397, 2.422, 19.873], [7.895, 6.525, 23.564], [4.391, 7.773, 21.986], [0.895, 10.304, 22.172], [6.026, 4.865, 18.32], [2.643, 2.566, 23.948], [7.89, 2.525, 21.988], [1.503, 0.207, 15.052], [9.651, 10.175, 18.433], [6.147, 7.815, 23.941], [7.894, 1.274, 23.572], [4.396, 10.3, 22.185], [2.645, 3.934, 22.472], [9.579, 3.822, 20.357], [4.775, 3.214, 18.12], [2.605, 8.816, 20.374], [8.707, 4.035, 14.514], [6.144, 9.187, 22.469], [9.644, 9.19, 22.458], [2.602, 10.118, 17.14], [0.19, 5.021, 19.147], [0.5, 0.572, 12.648], [4.395, 6.52, 23.568], [2.638, 7.818, 23.939], [9.637, 2.57, 23.95], [7.89, 7.775, 21.979], [0.878, 7.89, 19.842], [7.472, 6.253, 18.656], [9.646, 5.38, 23.991], [4.394, 5.049, 22.178], [7.665, 3.393, 18.018], [9.645, 7.82, 23.929], [4.397, 7.995, 19.756], [4.391, 2.521, 21.988], [2.643, 9.186, 22.464], [2.209, 6.29, 14.604], [9.837, 6.725, 14.967], [6.191, 3.894, 20.295], [9.327, 9.191, 15.734], [7.979, 7.702, 19.86], [9.646, 0.126, 23.989], [6.145, 5.374, 23.992], [9.641, 9.138, 20.3], [6.188, 8.692, 20.291], [7.879, 2.533, 19.86], [2.64, 0.123, 23.992], [2.587, 3.476, 20.336], [7.894, 5.052, 22.176], [0.897, 7.774, 21.975], [6.142, 2.566, 23.942], [9.643, 3.937, 22.472], [6.25, 1.349, 19.544], [9.768, 6.6, 20.045], [8.975, 9.473, 12.309], [5.228, 6.091, 11.89], [5.219, 5.228, 16.398], [7.119, 0.329, 14.987], [1.913, 4.586, 13.141], [7.382, 2.315, 13.297], [3.803, 3.972, 14.499], [0.3, 8.467, 18.006], [3.948, 8.89, 18.076], [6.004, 1.297, 17.084], [3.966, 0.714, 16.34], [2.392, 8.48, 16.062], [3.77, 1.409, 14.01], [0.969, 8.332, 14.225], [9.628, 3.246, 16.431], [8.616, 0.856, 17.05], [0.781, 3.273, 18.232], [9.895, 5.487, 17.398], [3.066, 6.453, 16.72]]}, "structure_after_r2SCAN": {"cell_angstrom": [10.5, 10.5, 29.0], "elements": "O Si O O O Si Si Si Si O O Si O O Si O O Si O O O Si O O O O O Si Si Si O O O O O Si O Si O Si O O O Si Si O O O Si Si O O Si O Si O O O O O O Si O O Si O O O O O O Si Hf O O Hf O Hf O Hf O O Hf O Hf O O O O O Hf Hf Hf O O Hf O O O Hf O Hf O Hf O O O O Hf Hf Hf Hf O Hf O O O Hf O O O O O Hf O Hf O O O O Hf O O O O Hf O O O O O Hf O O O Sr O O Nd Nd O O O Nd O O Sr Nd Nd O O O Nd", "tags": "0001011010000111101011011110001101000101110000011001111010000110010101112222112111222211111122212211222211112211122221122121221111122111212222111111111111111111111", "positions_angstrom": [[9.705, 2.914, 5.082], [5.353, 4.503, 6.493], [2.316, 9.972, 5.607], [6.043, 3.801, 10.469], [0.91, 6.389, 7.423], [0.635, 1.06, 14.067], [4.935, 9.432, 11.231], [0.956, 6.766, 5.823], [5.323, 4.173, 14.857], [6.154, 0.969, 7.688], [7.594, 1.298, 5.52], [10.492, 2.656, 8.232], [0.578, 3.699, 7.137], [4.009, 8.094, 10.798], [8.588, -0.041, 15.341], [5.384, 2.039, 12.134], [2.252, 9.972, 9.946], [9.18, 1.547, 5.859], [5.436, 10.038, 9.803], [6.654, 5.392, 6.114], [3.619, 3.87, 11.374], [2.387, 8.505, 10.684], [1.204, 1.643, 8.61], [4.047, 10.198, 12.258], [1.167, 2.558, 14.204], [9.561, 1.096, 14.61], [0.116, 4.846, 11.747], [7.882, 5.614, 7.119], [3.874, 9.891, 6.143], [2.011, 6.292, 8.608], [6.101, 2.779, 15.205], [8.125, 8.315, 10.132], [5.508, 2.968, 5.976], [6.258, 4.895, 13.69], [10.183, 0.298, 5.509], [0.75, 9.684, 6.072], [4.953, 0.424, 5.441], [8.123, 6.912, 9.383], [9.308, 1.839, 7.457], [4.732, 2.803, 10.877], [10.238, -0.074, 10.058], [8.716, 1.421, 11.633], [0.666, 5.363, 5.0], [6.073, 1.426, 6.123], [3.725, 6.947, 6.306], [9.153, 5.271, 6.274], [5.13, 4.514, 8.114], [1.543, 4.999, 9.468], [0.018, 4.87, 10.165], [10.303, 4.247, 5.816], [4.221, 5.457, 5.848], [9.978, 3.458, 9.529], [1.022, 0.063, 9.062], [7.902, 6.924, 12.386], [6.335, 4.691, 9.187], [3.804, 10.355, 7.708], [1.681, 8.282, 12.076], [2.442, 7.147, 5.37], [4.506, 8.368, 6.069], [0.769, 9.697, 7.706], [0.193, 8.203, 5.606], [7.845, 8.399, 11.728], [6.286, 8.802, 11.942], [7.91, 7.113, 7.77], [4.909, 0.551, 8.657], [1.714, 7.466, 9.664], [7.689, 4.542, 8.34], [4.424, 1.879, 9.538], [3.37, 6.848, 7.902], [6.649, 6.183, 9.844], [9.446, 6.047, 9.711], [9.737, 0.223, 11.564], [0.896, 6.265, 23.309], [0.888, 2.263, 21.74], [0.896, 4.788, 21.925], [4.394, 1.011, 23.321], [9.524, 1.051, 19.444], [9.074, 7.097, 16.555], [2.645, 5.114, 23.741], [1.183, 1.745, 19.433], [0.95, 0.256, 17.895], [4.611, 5.958, 18.766], [6.143, 3.674, 22.215], [6.146, -0.137, 23.747], [0.892, 1.008, 23.32], [7.892, 10.042, 21.926], [7.5, 6.492, 15.622], [3.02, 0.841, 19.096], [1.764, 6.056, 18.716], [8.168, 8.505, 17.89], [8.238, 5.741, 13.976], [4.391, 2.169, 19.609], [7.894, 6.264, 23.311], [4.39, 7.512, 21.733], [0.894, 10.043, 21.919], [5.998, 4.657, 18.111], [2.642, 2.305, 23.695], [7.889, 2.264, 21.735], [1.514, 0.057, 14.961], [9.636, 9.946, 18.184], [6.146, 7.554, 23.688], [7.893, 1.013, 23.319], [4.395, 10.039, 21.932], [2.644, 3.673, 22.219], [9.589, 3.58, 20.102], [4.771, 2.994, 17.875], [2.6, 8.562, 20.134], [8.76, 3.856, 14.295], [6.144, 8.926, 22.216], [9.643, 8.929, 22.205], [2.668, 9.953, 16.95], [0.204, 4.78, 18.875], [0.538, 0.478, 12.553], [4.394, 6.259, 23.316], [2.638, 7.557, 23.686], [9.636, 2.309, 23.697], [7.89, 7.514, 21.726], [0.876, 7.652, 19.564], [7.454, 6.0, 18.465], [9.645, 5.119, 23.739], [4.393, 4.788, 21.926], [7.652, 3.166, 17.78], [9.644, 7.56, 23.676], [4.403, 7.744, 19.541], [4.39, 2.26, 21.736], [2.642, 8.925, 22.211], [2.224, 6.13, 14.471], [9.896, 6.595, 14.75], [6.183, 3.648, 20.062], [9.338, 9.06, 15.516], [7.981, 7.466, 19.614], [9.645, -0.135, 23.737], [6.144, 5.113, 23.739], [9.656, 8.894, 20.044], [6.194, 8.447, 20.056], [7.878, 2.298, 19.62], [2.639, -0.138, 23.74], [2.573, 3.221, 20.075], [7.893, 4.792, 21.924], [0.896, 7.514, 21.722], [6.141, 2.305, 23.69], [9.642, 3.676, 22.22], [6.25, 1.118, 19.271], [9.784, 6.354, 19.777], [8.999, 9.396, 12.283], [5.179, 6.087, 11.862], [5.221, 5.121, 16.205], [7.144, 0.252, 14.731], [1.947, 4.408, 13.06], [7.38, 2.218, 13.175], [3.873, 3.815, 14.31], [0.287, 8.213, 17.724], [3.932, 8.587, 17.858], [6.078, 1.205, 16.852], [4.066, 0.511, 16.189], [2.524, 8.363, 15.813], [3.78, 1.285, 13.909], [1.019, 8.178, 14.14], [9.52, 3.047, 16.259], [8.549, 0.66, 16.862], [0.728, 3.005, 17.968], [9.873, 5.234, 17.15], [3.146, 6.367, 16.552]]}, "notes_on_the_results": {"known_limit": "Where our DFT code holds a lanthanide's 4f shell in the core, it uses pslibrary's PAW files with an added f projector. That projector was set by agreement with VASP, so a repeat in VASP isn't wholly independent. "}, "run_times": ["melt and quench of 2 cells with the learned potential PET-MAD, 64 runs (163 atoms): 2,033 to 6,012 s each on 4 vCPUs (AMD EPYC, Intel Xeon).", "r²SCAN relaxation in our DFT code, 127 runs (163 atoms): 137 to 803 s each on 16 vCPUs (AMD EPYC, Intel Xeon).", "HSE06 single point in our DFT code, 4 runs (163 atoms): 498 to 912 s each on 16 vCPUs (AMD EPYC, Intel Xeon)."]}